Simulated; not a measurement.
{"formula": "MnFe2O4", "space_group": "Fd-3m", "property": "effective masses", "method": {"name": "r²SCAN+U without spin–orbit coupling or phonons, as the bare bands' conductivity masses, averaged over each edge's carriers at 300 K", "program": "The DFT code and BoltzTraP2 26.3.1", "known_error": "We have no test on magnets, whose masses depend strongly on the functional and the U."}, "notes": ["The distance to the next band is the least at one k-point, among the states within 0.1 eV of the edge.", "A density-of-states mass is that of one band with both spins which would hold as many carriers.", "The moments are held in their order, which a real crystal may have lost at 300 K. Another order, even of nearly the same energy, can halve or double a heavy mass.", "These masses can depend strongly on the U, and with the same U two codes differed by a quarter in one of our tests. Real carriers in such a crystal may hop as small polarons, which are left out.", "The remaining notes are on the crystal's structure and ground state.", "In our tests on oxides, the gap in r²SCAN with a U missed measured ones by 0.5 eV on average, and was about as often too wide as too narrow.", "r²SCAN+U can choose the wrong magnetic order, or give one to a crystal that really has none."], "caution": "Some of these results are doubtful; see the notes after them.", "values": {"electron_mass_mₑ": 1.7, "electron_density_of_states_mass_mₑ": 1.6, "effective_density_of_conduction_states_at_300_K_per_cm3": 5.1e+19, "conduction_bottom_at": "Γ", "distance_to_the_next_conduction_band_of_its_spin_eV": 0.0, "distance_to_the_conduction_bottom_of_the_other_spin_eV": 2.33, "hole_mass_mₑ": 1.1, "hole_density_of_states_mass_mₑ": 1.6, "effective_density_of_valence_states_at_300_K_per_cm3": 5.1e+19, "valence_top_at": "Γ", "distance_to_the_next_valence_band_of_its_spin_eV": 0.0, "distance_to_the_valence_top_of_the_other_spin_eV": 0.78}, "structure": {"origin_choice": 2, "cell": {"a": 8.532}, "sites": [["Mn", "8a", 0.125, 0.125, 0.125], ["Fe", "16d", 0.5, 0.5, 0.5], ["O", "32e", 0.2613, 0.2613, 0.2613]], "relaxed_in": "r²SCAN+U (U = 1.7 eV on Mn and 2.5 eV on Fe)", "starting_structure": "a calculated one from the Materials Project"}, "ground_state": {"method": "r²SCAN+U", "program": "dft", "energy_above_hull_meV_per_atom": 0, "magnetic_order": "ferrimagnetic"}, "notes_on_the_results": {"notes": ["Two bands of one spin meet at the conduction bottom.", "Three bands of one spin meet at the valence top."]}, "run_times": {"this_property": ["r²SCAN+U single point with band energies (14 atoms, 6×6×6 k-mesh, bands at 20 k-points, spin-polarised): 44 s on 4 vCPUs (AMD EPYC).", "r²SCAN+U single point with band energies, 5 runs (14 atoms, 6×6×6 k-mesh, spin-polarised): from 8 s (bands at 62 k-points) to 38 s (bands at 320 k-points) on 16 vCPUs, summing to 83 s.", "BoltzTraP2, band interpolation and Boltzmann transport (14 atoms, 5 bands, 193 irreducible k-points): 8 s on 4 vCPUs (Intel Xeon).", "Together these used 26 vCPU-minutes."]}}